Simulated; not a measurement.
{"material": "amorphous Si₅₆Ge₃₆Ca₈ oxide", "nominal_atomic_percent": {"Ca": 2.74, "Ge": 12.33, "O": 65.75, "Si": 19.18}, "how_its_cells_were_made": "The learned potential PET-MAD-S 1.6 cooled 6 melts of about 99 atoms (starting temperature 3900 to 4400 K) at 87 to 98 K/ps, with its pressure corrected to DFT's, to 45% of their starting temperature, and then to 300 K in a few ps. VASP, in r²SCAN+rVV10 without spin, then relaxed each glass's atoms and volume at 0 K. Springs kept the hot anions from pairing. So fast a quench leaves more disorder than a real glass has, and the composition may really crystallise or unmix.", "cell": "Number 1 of 6. One cell's values scatter about the glass's.", "atoms_in_the_cell": {"Ca": 3, "Ge": 12, "O": 65, "Si": 19}, "structure": {"method": "A learned potential's quench, last relaxed in r²SCAN+rVV10 by our DFT code.", "cubic_cell_side_angstrom": 11.521, "positions_angstrom": {"Ca": [[8.14, 2.55, 3.62], [6.87, 5.43, 7.13], [7.25, 8.63, 5.7]], "Ge": [[0.78, 1.89, 10.99], [8.35, 1.58, 9.19], [0.31, 6.41, 0.74], [1.61, 2.33, 2.37], [6.82, 6.58, 1.85], [5.04, 4.98, 9.59], [7.38, 0.25, 6.33], [5.92, 11.18, 3.35], [3.38, 0.83, 9.01], [5.27, 9.9, 8.19], [10.0, 3.83, 0.42], [8.89, 10.56, 10.58]], "O": [[10.37, 0.79, 7.08], [7.95, 7.6, 7.55], [2.85, 0.7, 7.38], [1.14, 8.84, 4.12], [1.94, 1.51, 9.73], [3.86, 7.61, 4.17], [7.13, 4.17, 5.27], [11.34, 10.14, 5.9], [9.16, 4.9, 10.81], [3.24, 6.58, 6.43], [6.91, 11.36, 1.91], [9.1, 3.04, 1.64], [7.21, 2.45, 10.16], [2.7, 10.98, 0.38], [4.17, 6.24, 10.44], [5.67, 9.49, 3.75], [5.65, 2.98, 3.54], [4.82, 4.78, 7.93], [10.37, 8.59, 2.74], [11.25, 4.84, 1.17], [4.54, 5.06, 4.62], [3.93, 1.6, 5.2], [8.14, 7.73, 1.9], [7.42, 0.57, 8.09], [8.29, 1.81, 5.92], [1.51, 6.37, 11.01], [5.41, 1.22, 0.14], [4.79, 1.83, 9.13], [9.33, 9.79, 0.57], [9.18, 2.84, 8.22], [0.26, 2.87, 3.37], [1.03, 7.15, 2.16], [9.53, 0.59, 10.05], [4.53, 0.62, 2.92], [2.34, 10.89, 5.23], [5.01, 3.73, 10.84], [4.16, 10.77, 9.26], [3.5, 9.26, 2.17], [7.25, 11.11, 10.81], [6.11, 10.48, 6.7], [8.97, 9.51, 9.2], [10.91, 2.89, 10.69], [6.78, 0.48, 4.6], [10.43, 7.42, 0.38], [5.17, 10.08, 0.4], [2.43, 7.44, 8.84], [5.38, 7.51, 1.98], [6.89, 5.69, 0.41], [1.69, 2.77, 0.71], [3.09, 2.89, 3.04], [0.79, 9.72, 1.6], [6.37, 8.99, 9.18], [1.33, 1.77, 5.52], [6.79, 5.36, 3.07], [1.76, 8.73, 6.7], [8.74, 10.63, 5.84], [10.56, 0.76, 4.52], [5.89, 6.94, 5.7], [1.52, 0.58, 2.51], [0.27, 0.37, 0.18], [6.85, 5.28, 9.44], [3.13, 8.49, 11.16], [10.54, 3.07, 5.74], [8.14, 7.33, 10.26], [4.28, 8.73, 7.39]], "Si": [[2.63, 0.86, 5.83], [2.82, 7.11, 10.37], [1.3, 11.17, 1.19], [9.61, 2.22, 6.79], [7.83, 5.78, 10.62], [4.58, 8.44, 3.02], [9.53, 8.37, 1.34], [11.48, 2.12, 4.77], [6.0, 4.48, 4.2], [4.39, 6.55, 5.29], [5.62, 2.29, 10.46], [0.48, 8.57, 2.7], [4.31, 2.05, 3.68], [3.63, 9.67, 0.59], [2.93, 7.85, 7.37], [1.31, 9.66, 5.49], [6.17, 11.34, 0.44], [7.86, 8.3, 8.97], [10.24, 11.28, 5.82]]}}, "density": {"method": "The volume that VASP's r²SCAN+rVV10 gave after the learned potential's quench.", "known_error": "It was 4% from the measured density (root mean square) in 45 oxide glasses and dense films.", "g_per_cm3": 2.79}, "thermal_conductivity": {"method": "Calculated by the harmonic theory of Allen and Feldman, in r²SCAN+rVV10 without spin, by our plane-wave PAW DFT code. That relaxed the cell's atoms again at its volume, to 0.003 eV/Å, and found its force constants by perturbation theory, at 500 eV and Γ. They were interpolated to 4×4×4 wavevectors, with the long-ranged forces of the Born charges. A mode's diffusivity sums its couplings to the others by the heat flux, and we gave that sum's delta function a Gaussian's standard deviation of 1.3 meV, which is four spacings of the lower half of the modes. The modes have Bose–Einstein statistics, and the structure is frozen at every temperature. Anharmonicity, the long free paths of sound waves, any electrons' heat and a film's interfaces are left out.", "known_error": "It usually reads low, and it failed its check on films. For about 55 bulk oxide glasses at room temperature, it gave a median 0.8 of the measured value, and 0.65 to 1.1 for eight in ten. About a quarter of those were measured as diffusivities, which we multiplied by our own heat capacities. For 19 oxide and nitride films the median was 0.8 too, but that range was 0.5 to 1.6, and it predicted the changes between one laboratory's films no better than assuming none. In–Zn and In–Ga–Zn oxides read 0.45 to 0.75, and no oxide of Hf or Zr could be checked. Other temperatures are nearly unchecked, and the cold values can be much lower still, as Si₃N₄'s was at 100 K.", "at_300_k_w_per_m_k": 0.64, "along_x_y_and_z_at_300_k_w_per_m_k": [0.617, 0.554, 0.75], "by_temperature_w_per_m_k": {"100 K": 0.378, "150 K": 0.489, "200 K": 0.559, "250 K": 0.606, "300 K": 0.64, "400 K": 0.687, "500 K": 0.716, "600 K": 0.735}}, "dielectric_response": {"method": "Perturbation theory in r²SCAN+rVV10 by our DFT code, on a shifted 2×2×2 mesh, with the ions' part from the harmonic modes at Γ. One soft mode can dominate that part in a cell.", "known_error": "These weren't themselves checked against measurements. In 356 oxide cells both constants were a median 2% above those of a method in VASP, whose static constant erred by about 25% against measured oxides. That one was 1.6 to 1.8 times too high for five of nine films with much La or Zr, and only 0.4 to 0.6 of the four highest measured constants, those of Nb₂O₅, SrTa₂O₆, LaLuO₃ and a bismuth borate.", "electronic_dielectric_constant": 2.36, "static_dielectric_constant": 4.94, "mean_born_charges_e": {"Ca": 2.32, "Ge": 3.22, "O": -1.63, "Si": 3.19}}, "run_times": ["r²SCAN+rVV10 relaxation, perturbation theory with a field and Allen–Feldman sums in our DFT code (99 atoms): 573 s on 16 vCPUs (AMD EPYC)."]}